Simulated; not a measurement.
{"formula": "C13H14O2", "space_group": "P2_1", "property": "effective masses", "method": {"name": "r²SCAN+rVV10 without spin–orbit coupling or phonons, as the bare bands' conductivity masses, averaged over each edge's carriers at 300 K", "program": "The DFT code and BoltzTraP2 26.3.1"}, "notes": ["A carrier's mass is the harmonic mean over directions.", "The distance to the next band is the least at one k-point, among the states within 0.1 eV of the edge.", "Coordinates of k are in the reciprocal axes of the conventional cell.", "The remaining notes are on the crystal's structure and ground state.", "In a crystal of molecules, the gap in r²SCAN+rVV10 was typically 35 to 45% narrower than by G₀W₀ in our tests."], "caution": "The crystal's structure or ground state is in some doubt; see the notes after the results.", "values": {"electron_mass_mₑ": 7.8, "electron_masses_by_direction_mₑ": {"at 3° from a": 3.4, "at 3° from the normal to the ab plane": 21, "along b": 22}, "electron_density_of_states_mass_mₑ": 11, "effective_density_of_conduction_states_at_300_K_per_cm3": 9.7e+20, "conduction_bottom_at": "zone-boundary point k = (0, 0, 0.5)", "distance_to_the_next_conduction_band_eV": 0.0, "hole_mass_mₑ": 3.8, "hole_masses_by_direction_mₑ": {"along a": 1.5, "along b": 12, "normal to the ab plane": 49}, "hole_density_of_states_mass_mₑ": 6.7, "effective_density_of_valence_states_at_300_K_per_cm3": 4.4e+20, "valence_top_at": "zone-boundary point k = (0, 0, 0.5)", "distance_to_the_next_valence_band_eV": 0.0}, "structure": {"cell": {"a": 6.063, "b": 11.399, "c": 7.555, "beta": 106.97}, "sites": [["C", "2a", 0.035, 0, 0.3541], ["C", "2a", 0.1105, 0.3487, 0.4687], ["C", "2a", 0.1231, 0.7049, 0.1341], ["C", "2a", 0.1529, 0.4159, 0.6387], ["C", "2a", 0.1685, 0.6489, 0.3053], ["C", "2a", 0.2758, 0.7862, 0.1016], ["C", "2a", 0.3512, 0.4002, 0.7811], ["C", "2a", 0.3708, 0.6732, 0.4426], ["C", "2a", 0.3905, 0.0477, 0.0007], ["C", "2a", 0.391, 0.4721, 0.9559], ["C", "2a", 0.3781, 0.3977, 0.1218], ["C", "2a", 0.4813, 0.8147, 0.2393], ["C", "2a", 0.4753, 0.2541, 0.5922], ["H", "2a", -0.0328, 0.685, 0.0249], ["H", "2a", 0.0245, 0.5911, 0.6609], ["H", "2a", 0.1001, 0.9804, 0.2369], ["H", "2a", 0.0476, 0.5852, 0.3294], ["H", "2a", 0.1783, 0.9929, 0.4803], ["H", "2a", 0.2349, 0.8261, 0.9664], ["H", "2a", 0.2317, -0.0031, 0.9564], ["H", "2a", 0.2061, 0.3606, 0.0982], ["H", "2a", 0.2487, 0.5343, 0.9307], ["H", "2a", 0.3916, 0.1079, 0.8884], ["H", "2a", 0.3866, 0.1008, 0.1203], ["H", "2a", 0.4134, 0.6304, 0.5764], ["H", "2a", 0.4125, 0.4538, 0.2441], ["H", "2a", 0.4965, 0.8267, 0.8461], ["O", "2a", 0.0603, 0.8553, 0.6643], ["O", "2a", 0.2771, 0.271, 0.4533]], "relaxed_in": "r²SCAN+rVV10", "starting_structure": "a measured one from the Crystallography Open Database"}, "ground_state": {"method": "r²SCAN+rVV10", "program": "dft", "energy_above_hull_meV_per_atom": 146, "magnetic_order": "none"}, "notes_on_the_results": {"notes": ["The remaining notes are on the crystal's structure and ground state.", "Its volume ends 9% smaller and its cell's a ends 6% shorter than in the measured structure from which it began. The calculation leaves out thermal and zero-point expansion."], "on_the_method": {"known_error": "We have no test on crystals of molecules or on bands as narrow as its electrons' and holes', whose masses depend strongly on the functional, and whose real carriers often hop as small polarons."}}, "run_times": {"this_property": ["r²SCAN+rVV10 single point with band energies, 6 runs (58 atoms, 24 k-points): from 10 s (bands at 2 k-points) to 57 s (bands at 320 k-points) on 16 vCPUs (AMD EPYC), summing to 3.7 min.", "BoltzTraP2, band interpolation and Boltzmann transport (58 atoms, 4 bands, 529 irreducible k-points): 5 s on 4 vCPUs (Intel Xeon).", "Together these used 60 vCPU-minutes."]}}